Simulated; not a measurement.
{"formula": "Ag6RhF12", "space_group": "R-3", "property": "phonon spectrum", "method": {"name": "harmonic phonons by finite displacements in r²SCAN", "program": "The DFT code for the forces and phonopy 4.13 for the interpolation, with our own scripts for the force constants and sums", "known_error": "In our tests on crystals that r²SCAN makes magnetic metals, the highest optical frequency at Γ, without any longitudinal shift, was typically 4% from the measured one and at worst 19% (12 crystals), but it gave a stable ferromagnet (hcp Co) a large imaginary mode in two programs."}, "notes": ["The force constants are from frozen waves at 4 distinct wavevectors, on a superlattice that is at least 13 Å across. The softest waves were calculated again with more k-points.", "The electrons are smeared by 0.15 eV, which weakens any anomaly that comes from the Fermi surface.", "The sums over the modes are given whether or not the crystal survives to each temperature, and leave out anharmonicity, thermal expansion, the electrons' part and the spins' part.", "The k-points can move a metal's low modes far: in our tests a denser mesh raised one by half in one metal, and made a large imaginary one real in another.", "The spectrum is that of this magnetic state, and weak moments that the real metal lacks could hide an instability.", "An instability that the Fermi surface causes between the calculated wavevectors could be missed, as could a weak one to a uniform strain.", "The Debye temperature is that of a Debye spectrum with the same mean frequency, and can lie far from the usual one, which rests on the sound waves.", "The dispersion's lines are in the reciprocal axes of the conventional cell, and run from Γ up to the wave that doubles the primitive cell. A point with * is interpolated, which is least sure for the lowest branches, and can make a real mode imaginary.", "Wavevectors q are in the reciprocal axes of the conventional cell. After ≡ comes the shortest equivalent one.", "The remaining notes are on the crystal's structure and ground state.", "Without a U, r²SCAN can turn an insulating oxide or halide with moments into a metal.", "r²SCAN can give a metal moments that are too large, or that the real one lacks, and can choose the wrong order."], "caution": "Some of these results are doubtful; see the notes after them.", "values": {"has_imaginary_modes": false, "highest_frequency_cm-1": 533, "optical_frequencies_at_gamma_cm-1": [59, 59, 64, 64, 71, 71, 74, 82, 82, 83, 83, 83, 97, 97, 106, 108, 117, 117, 121, 129, 131, 131, 133, 133, 158, 158, 168, 186, 210, 210, 213, 213, 223, 232, 234, 234, 234, 234, 255, 258, 279, 297, 297, 313, 313, 347, 347, 386, 473, 487, 487, 515, 518, 518], "frequencies_at_zone_boundary_cm-1": {"q = (1/2, 0, 1/2)": [32, 36, 38, 45, 51, 61, 66, 68, 72, 75, 77, 81, 82, 86, 89, 90, 95, 103, 111, 116, 121, 123, 123, 129, 134, 147, 152, 153, 160, 165, 197, 198, 213, 215, 218, 221, 222, 224, 227, 238, 241, 248, 258, 280, 296, 299, 302, 314, 358, 365, 376, 469, 481, 488, 515, 518, 530], "q = (0, 0, 3/2) ≡ (0, 1, 1/2)": [36, 41, 41, 49, 49, 49, 63, 63, 71, 73, 75, 75, 78, 84, 84, 106, 106, 112, 114, 114, 119, 128, 134, 134, 142, 142, 149, 159, 165, 165, 198, 198, 206, 212, 217, 217, 217, 217, 232, 232, 235, 242, 258, 294, 297, 297, 319, 319, 353, 353, 389, 469, 476, 476, 529, 529, 533], "q = (0, 1/2, 1)": [37, 40, 43, 49, 51, 52, 59, 63, 67, 71, 80, 84, 85, 88, 96, 97, 104, 106, 108, 118, 119, 122, 128, 134, 140, 141, 153, 154, 158, 160, 198, 203, 206, 214, 218, 219, 220, 223, 231, 233, 241, 242, 258, 285, 297, 300, 308, 312, 355, 371, 376, 468, 475, 486, 516, 529, 532]}, "dispersion_cm-1": {"(ζ, 0, 0)": {"ζ = 0": [0, 0, 0, 59, 59, 64, 64, 71, 71, 74, 82, 82, 83, 83, 83, 97, 97, 106, 108, 117, 117, 121, 129, 131, 131, 133, 133, 158, 158, 168, 186, 210, 210, 213, 213, 223, 232, 234, 234, 234, 234, 255, 258, 279, 297, 297, 313, 313, 347, 347, 386, 473, 487, 487, 515, 518, 518], "ζ = 3/4*": [37, 38, 40, 45, 52, 56, 63, 66, 71, 73, 78, 80, 82, 87, 92, 98, 104, 108, 112, 114, 118, 128, 130, 133, 140, 142, 149, 153, 158, 161, 199, 201, 208, 215, 216, 218, 221, 222, 228, 234, 241, 243, 258, 287, 297, 298, 311, 316, 355, 358, 384, 469, 477, 481, 524, 525, 531], "ζ = 3/2": [37, 40, 43, 49, 51, 52, 59, 63, 67, 71, 80, 84, 85, 88, 96, 97, 104, 106, 108, 118, 119, 122, 128, 134, 140, 141, 153, 154, 158, 160, 198, 203, 206, 214, 218, 219, 220, 223, 231, 233, 241, 242, 258, 285, 297, 300, 308, 312, 355, 371, 376, 468, 475, 486, 516, 529, 532]}, "(ζ, ζ, 0)": {"ζ = 0": [0, 0, 0, 59, 59, 64, 64, 71, 71, 74, 82, 82, 83, 83, 83, 97, 97, 106, 108, 117, 117, 121, 129, 131, 131, 133, 133, 158, 158, 168, 186, 210, 210, 213, 213, 223, 232, 234, 234, 234, 234, 255, 258, 279, 297, 297, 313, 313, 347, 347, 386, 473, 487, 487, 515, 518, 518], "ζ = 1/3*": [30, 30, 44, 47, 57, 61, 62, 64, 67, 72, 79, 81, 82, 87, 89, 98, 100, 105, 111, 117, 123, 124, 128, 133, 134, 138, 147, 157, 159, 165, 197, 205, 211, 214, 216, 217, 222, 225, 229, 234, 240, 245, 258, 284, 296, 299, 306, 312, 362, 367, 374, 470, 477, 486, 516, 526, 529], "ζ = 1/2": [37, 40, 43, 49, 51, 52, 59, 63, 67, 71, 80, 84, 85, 88, 96, 97, 104, 106, 108, 118, 119, 122, 128, 134, 140, 141, 153, 154, 158, 160, 198, 203, 206, 214, 218, 219, 220, 223, 231, 233, 241, 242, 258, 285, 297, 300, 308, 312, 355, 371, 376, 468, 475, 486, 516, 529, 532]}, "(0, 0, ζ)": {"ζ = 0": [0, 0, 0, 59, 59, 64, 64, 71, 71, 74, 82, 82, 83, 83, 83, 97, 97, 106, 108, 117, 117, 121, 129, 131, 131, 133, 133, 158, 158, 168, 186, 210, 210, 213, 213, 223, 232, 234, 234, 234, 234, 255, 258, 279, 297, 297, 313, 313, 347, 347, 386, 473, 487, 487, 515, 518, 518], "ζ = 3/4*": [30, 30, 47, 51, 51, 56, 65, 67, 67, 75, 75, 76, 90, 91, 91, 95, 106, 106, 113, 115, 115, 122, 127, 127, 140, 140, 148, 158, 158, 161, 193, 207, 207, 214, 216, 216, 226, 226, 230, 230, 236, 250, 258, 287, 296, 296, 316, 316, 351, 351, 388, 470, 481, 481, 524, 524, 525], "ζ = 3/2": [36, 41, 41, 49, 49, 49, 63, 63, 71, 73, 75, 75, 78, 84, 84, 106, 106, 112, 114, 114, 119, 128, 134, 134, 142, 142, 149, 159, 165, 165, 198, 198, 206, 212, 217, 217, 217, 217, 232, 232, 235, 242, 258, 294, 297, 297, 319, 319, 353, 353, 389, 469, 476, 476, 529, 529, 533]}}, "density_of_states": {"bin_width_cm-1": 40, "percent_of_modes": [4, 17, 15, 14, 5, 17, 4, 9, 2, 3, 0, 3, 4, 4]}, "mean_frequency_cm-1": 200, "mean_frequency_by_element_cm-1": {"Ag": 107, "Rh": 262, "F": 241}, "debye_temperature_of_the_mean_frequency_K": 384, "widest_gap_cm-1": 79, "branch_groups": [{"branches": 30, "range_cm-1": [0, 168], "kinetic_energy_percent": {"Ag": 54, "F": 41}}, {"branches": 13, "range_cm-1": [186, 259], "kinetic_energy_percent": {"F": 95}}, {"branches": 5, "range_cm-1": [279, 319], "kinetic_energy_percent": {"F": 78, "Ag": 15}}, {"branches": 3, "range_cm-1": [347, 389], "kinetic_energy_percent": {"F": 83, "Ag": 17}}, {"branches": 3, "range_cm-1": [468, 488], "kinetic_energy_percent": {"F": 100}}, {"branches": 3, "range_cm-1": [515, 533], "kinetic_energy_percent": {"F": 68, "Rh": 32}}], "zero_point_energy_meV_per_atom": 37.2, "vibrational_free_energy_meV_per_atom": {"50 K": 36, "100 K": 32, "200 K": 12, "298 K": -17, "600 K": -150, "1000 K": -384}, "vibrational_entropy_J_per_K_mol_atoms": {"50 K": 4.8, "100 K": 12.5, "200 K": 24.7, "298 K": 33.3, "600 K": 49.8, "1000 K": 62.3}, "isochoric_heat_capacity_J_per_K_mol_atoms": {"50 K": 7.8, "100 K": 14.5, "200 K": 20.4, "298 K": 22.5, "600 K": 24.3, "1000 K": 24.7}, "isochoric_specific_heat_at_298_K_J_per_g_K": 0.438, "mean_on_site_force_constant_N_per_m": {"Ag": 106, "Rh": 647, "F": 85}, "rms_displacement_along_one_axis_at_298_K_Å": {"Ag": 0.13, "Rh": 0.106, "F": 0.162}, "rms_displacement_along_one_axis_at_0_K_Å": {"Ag": 0.045, "Rh": 0.037, "F": 0.074}, "rms_displacement_by_axis_at_298_K_Å": {"Ag": {"c": 0.126, "perpendicular to c": 0.132}, "Rh": {"c": 0.106, "perpendicular to c": 0.106}, "F": {"c": 0.164, "perpendicular to c": 0.161}}}, "structure": {"cell": {"a": 9.972, "c": 9.629}, "sites": [["Ag", "18f", 0.0417, 0.253, 0.6531], ["Rh", "3a", 0, 0, 0], ["F", "18f", 0.0196, 0.2263, 0.3952], ["F", "18f", 0.048, 0.1842, 0.8917]], "relaxed_in": "r²SCAN", "starting_structure": "a calculated one from the Alexandria database"}, "ground_state": {"method": "r²SCAN", "program": "dft", "energy_above_hull_meV_per_atom": 0, "magnetic_order": "ferromagnetic", "kind_of_order_is_decided_in_this_method": false}, "notes_on_the_results": {"notes": ["The zone's boundary is listed only where a wave doubles the cell. The softest mode there has 63% of its kinetic energy on Ag, 24% on F and 13% on Rh, and moves the atoms mostly perpendicular to c.", "It's calculated as a metal, without LO–TO splitting, so if the real crystal has a gap, the top of each band of modes may be too low.", "The forces are those of its calculated ferromagnetic order at 0 K.", "The remaining notes are on the crystal's structure and ground state.", "The magnetic order is undecided, since the lowest states are too close to rank with confidence.", "The Rh ions lie on a symmetry axis and, by a rough count from the net moment, may have their d level partly filled, and no run started from a Jahn–Teller distortion that alternates from ion to ion. So r²SCAN could have missed a gap that needs such a distortion, or an order of the orbitals or charges."]}, "run_times": {"this_property": ["r²SCAN single point, 134 runs (spin-polarised): from 20 s (19 atoms, 160 k-points) to 6.6 min (38 atoms, 216 k-points) on 16 vCPUs, summing to 6.5 h.", "phonopy, phonon spectrum and thermal properties from given force constants (19 atoms): 2 s on 4 vCPUs (AMD EPYC).", "phonopy, phonon density of states from given force constants (19 atoms): 1 s on 4 vCPUs (AMD EPYC).", "phonopy, phonon dispersion from given force constants (19 atoms): 2 s on 4 vCPUs (AMD EPYC).", "Together these used 104 vCPU-hours."]}}